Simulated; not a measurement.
{"material": "amorphous SiO₂/largely crystalline HfO₂ with an oxide layer of 75% La and 25% Tl", "family": "dipole layers between amorphous silica and largely crystalline hafnia", "design": {"dopant": "Tl", "codopant": "La", "share": 75}, "added_cations_1e14_per_cm2": {"La": 5.44, "Tl": 1.81}, "method": "Learned potentials made this structure. NEP89 quenched the two films, and PET-MAD relaxed them, and then, with every mass set to 25 u, melted the middle of the stack at 5000 K, held it at 3200 K for 4.5 ps, cooled it to 1400 K in 9 ps and then to 100 K, and relaxed it. r²SCAN at 500 eV (PAW, Γ point, dipole correction) then relaxed it for up to 12 steps, towards 0.12 eV/Å. Atoms tagged 0 stayed where the potentials put them, and those tagged 2 moved as one body. The undoped stacks' and crystalline oxides' values were calculated beforehand in the DFT code, with the same PAW files. A threshold shift is the vacuum step of a blank, which is the same stack with a layer of HfO₂, less this stack's.", "check_against_measurements": "This method missed its check: for six elements, differences between mean shifts were 0.32 V off, where 0.25 was allowed and predicting no change gives 0.44. That supports a large change's direction, and not its size. The other quantities are unchecked. No measured shift was compared for Tl.", "limits": "There is no silicon channel, gate metal or fixed charge, and the layer was put at the interface by hand. The potentials have no explicit long-range electrostatics. PET-MAD's energies favour large dipoles more than r²SCAN's do, so it probably exaggerates differences between layers. The slab's free faces can set its gap. The melt's height is fixed by an assumed volume for each oxide, which the added thickness mostly repeats.", "note": "This is one small glass. Its step scatters from glass to glass by 0.6 to 1.2 V, depending on the layer, so only the mean of many is a prediction. A state's shares are as the DFT code divides it among the atoms, and another division would give other shares.", "zero_of_the_shifts": "The blank only adds HfO₂ to HfO₂, which should shift nothing, yet its vacuum step lies 0.26 ± 0.05 V from that of the stack with no layer, for an unknown cause. So the zero of these shifts is unsure by about that much, and those from the blank were mostly more negative than the measured ones.", "threshold_shift_of_all_cells_V": {"mean": -0.825, "standard_error": 0.069, "cells": 127, "mean_from_the_stack_with_no_layer": -0.556}, "r2SCAN": {"vacuum_step_hafnia_less_silica_eV": -2.006, "slab_gap_eV": 3.638, "highest_filled_state_shares": {"O": 0.59, "Si": 0.01, "Hf": 0.01, "La": 0.04, "Tl": 0.35}, "lowest_empty_state_shares": {"O": 0.39, "Si": 0.0, "Hf": 0.61, "La": 0.0, "Tl": 0.0}, "threshold_shift_V": 0.447, "largest_force_left_eV_per_angstrom": 0.093, "dopants": {"La": {"effective_coordination_number": 4.67, "oxygen_bond_angstrom": 2.371, "share_of_its_oxygens_on_Si": 0.64, "share_of_its_oxygens_on_Hf": 0.41}, "Tl": {"effective_coordination_number": 4.99, "oxygen_bond_angstrom": 2.733, "share_of_its_oxygens_on_Si": 0.55, "share_of_its_oxygens_on_Hf": 0.55}}, "Si_O_Si_bridges": 41, "oxygens_on_one_Si": 14, "O_O_bonds": 0}, "structure_from_the_learned_potentials": {"cell_angstrom": [10.5, 10.5, 29.0], "elements": "O O Si O O O O Si Si O O Si O O O Si O O Si Si Si O O Si O O O Si O O Si Si O O O O O Si Si O O O Si Si O O Si O O Si O O O O O O O O O Si O Si Si O O O O Si Si O O Si O Hf O Hf O Hf Hf O O Hf Hf O O O O Hf O O O O O O O Hf O Hf O Hf O Hf O O Hf O O Hf O O O Hf O Hf O O O O O Hf O O O Hf O O O O Hf Hf O Hf Hf Hf O O O Hf O O O O O Hf La La O O La O O O La Tl O O O O O Tl La La", "tags": "011101000101001110010010000011001100010010101110111010100001101011110111112211121121222211222112111112122111222222221111121112121221121222211222111111111111111111", "positions_angstrom": [[2.293, 9.936, 6.977], [7.242, 0.25, 10.25], [6.154, 6.486, 12.314], [3.034, 5.251, 10.715], [10.026, 10.475, 7.182], [1.098, 2.755, 11.544], [7.614, 9.796, 5.874], [3.198, 8.731, 6.383], [0.568, 2.601, 8.45], [2.838, 0.832, 11.809], [9.346, 1.275, 5.086], [3.619, 9.948, 11.362], [1.461, 1.271, 8.458], [9.196, 4.045, 5.217], [6.699, 2.929, 12.146], [7.009, 6.22, 9.439], [1.182, 2.452, 18.316], [6.15, 9.936, 8.029], [1.002, 10.329, 7.877], [7.556, 4.096, 11.476], [3.392, 6.002, 7.259], [3.493, 7.612, 7.536], [7.39, 5.4, 12.487], [0.441, 7.893, 5.583], [5.853, 1.203, 6.068], [0.282, 7.858, 7.224], [1.754, 5.787, 7.326], [6.083, 5.442, 6.525], [2.682, 3.476, 16.226], [2.546, 8.77, 10.808], [0.398, 6.431, 8.035], [9.341, 2.633, 6.006], [7.24, 4.668, 9.979], [3.425, 2.784, 10.139], [2.081, 8.043, 5.311], [0.166, 2.857, 6.908], [4.703, 9.292, 5.901], [2.955, 4.191, 9.47], [6.062, 10.117, 6.413], [10.09, 9.16, 5.001], [3.306, 3.465, 12.653], [6.029, 2.026, 8.528], [3.321, 5.101, 12.325], [9.2, 10.286, 5.777], [0.66, 9.505, 9.217], [1.427, 3.878, 8.986], [9.64, 0.426, 13.375], [9.614, 5.577, 7.439], [9.663, 1.047, 11.856], [2.696, 2.399, 11.55], [9.869, 2.373, 9.521], [6.267, 6.156, 7.968], [4.782, 5.712, 12.727], [4.55, 5.86, 6.058], [4.032, 9.295, 12.787], [10.116, 6.56, 5.071], [7.469, 5.895, 5.751], [5.995, 3.833, 6.528], [8.076, 2.392, 6.986], [5.992, 0.495, 9.286], [6.584, 7.738, 13.214], [9.087, 5.544, 5.862], [10.063, 2.439, 11.123], [3.85, 4.76, 8.229], [0.049, 8.386, 11.517], [6.085, 6.894, 10.706], [8.271, 7.192, 9.483], [1.046, 8.354, 10.249], [6.465, 2.39, 7.011], [9.144, 3.672, 11.642], [0.815, 6.874, 9.541], [1.444, 3.66, 17.218], [6.381, 4.587, 20.328], [8.071, 0.857, 19.885], [4.619, 0.551, 21.989], [8.111, 1.813, 23.568], [3.025, 1.877, 20.129], [1.336, 5.933, 19.814], [6.304, 3.284, 18.341], [6.357, 2.964, 23.997], [4.813, 1.758, 18.003], [6.488, 8.726, 18.486], [9.857, 4.398, 22.466], [10.435, 3.465, 16.574], [4.618, 5.8, 21.984], [9.864, 0.522, 23.942], [1.107, 0.556, 21.985], [4.613, 7.06, 23.565], [0.811, 7.703, 19.0], [6.117, 7.054, 19.589], [9.866, 8.213, 23.995], [8.114, 8.529, 22.182], [4.616, 8.527, 22.177], [6.402, 9.891, 20.33], [7.982, 4.685, 18.293], [4.612, 1.813, 23.568], [9.846, 2.047, 20.049], [4.581, 5.678, 19.867], [9.889, 9.298, 16.493], [4.249, 2.097, 16.181], [8.011, 10.068, 18.329], [1.108, 1.813, 23.567], [8.462, 9.813, 13.348], [1.108, 3.28, 22.175], [1.11, 7.064, 23.562], [8.135, 2.174, 18.14], [1.158, 10.25, 18.286], [9.619, 3.411, 18.549], [6.367, 0.522, 23.94], [4.61, 3.274, 22.173], [2.86, 5.771, 23.927], [9.864, 9.65, 22.469], [8.106, 5.806, 21.985], [2.859, 4.394, 22.463], [8.108, 3.279, 22.177], [1.102, 5.804, 21.982], [6.316, 1.941, 19.967], [2.838, 4.709, 20.397], [6.345, 8.392, 16.51], [9.837, 8.988, 18.472], [2.796, 9.862, 20.302], [2.861, 8.211, 23.993], [6.004, 3.309, 16.228], [4.592, 0.697, 19.85], [9.887, 4.96, 20.11], [6.361, 5.771, 23.941], [8.445, 7.524, 18.707], [6.361, 8.212, 23.999], [2.679, 8.751, 18.395], [6.366, 9.646, 22.471], [8.119, 0.555, 21.986], [1.296, 1.022, 19.934], [7.91, 5.946, 19.834], [6.359, 4.398, 22.468], [1.315, 5.039, 18.035], [9.858, 2.964, 23.995], [2.861, 0.521, 23.936], [8.112, 7.06, 23.569], [2.86, 2.962, 23.993], [9.264, 1.548, 14.496], [9.802, 9.954, 20.294], [1.113, 8.53, 22.171], [9.857, 5.772, 23.937], [2.864, 9.646, 22.468], [4.559, 9.372, 15.09], [0.648, 0.747, 16.082], [2.966, 0.599, 15.879], [3.181, 7.025, 19.331], [7.115, 2.468, 14.326], [5.452, 1.032, 14.924], [10.089, 7.072, 14.321], [0.549, 10.307, 13.883], [8.105, 8.89, 11.059], [4.228, 5.855, 16.088], [2.887, 8.318, 16.473], [4.594, 9.587, 18.424], [2.234, 5.9, 13.186], [4.666, 10.449, 10.187], [4.82, 4.673, 18.209], [0.076, 4.674, 13.999], [1.349, 8.072, 13.468], [8.312, 8.176, 15.029]]}, "structure_after_r2SCAN": {"cell_angstrom": [10.5, 10.5, 29.0], "elements": "O O Si O O O O Si Si O O Si O O O Si O O Si Si Si O O Si O O O Si O O Si Si O O O O O Si Si O O O Si Si O O Si O O Si O O O O O O O O O Si O Si Si O O O O Si Si O O Si O Hf O Hf O Hf Hf O O Hf Hf O O O O Hf O O O O O O O Hf O Hf O Hf O Hf O O Hf O O Hf O O O Hf O Hf O O O O O Hf O O O Hf O O O O Hf Hf O Hf Hf Hf O O O Hf O O O O O Hf La La O O La O O O La Tl O O O O O Tl La La", "tags": "011101000101001110010010000011001100010010101110111010100001101011110111112211121121222211222112111112122111222222221111121112121221121222211222111111111111111111", "positions_angstrom": [[2.293, 9.936, 6.977], [7.256, 0.255, 10.216], [6.234, 6.333, 12.239], [2.992, 5.274, 10.686], [10.026, 10.475, 7.182], [1.02, 2.615, 11.488], [7.614, 9.796, 5.874], [3.198, 8.731, 6.383], [0.568, 2.601, 8.45], [2.898, 0.838, 11.823], [9.346, 1.275, 5.086], [3.677, 9.982, 11.266], [1.461, 1.271, 8.458], [9.196, 4.045, 5.217], [6.465, 2.869, 11.773], [7.093, 6.211, 9.365], [1.05, 3.061, 17.708], [6.15, 9.936, 8.029], [1.002, 10.329, 7.877], [7.489, 3.933, 11.198], [3.392, 6.002, 7.259], [3.493, 7.612, 7.536], [7.406, 5.163, 12.34], [0.441, 7.893, 5.583], [5.853, 1.203, 6.068], [0.282, 7.858, 7.224], [1.754, 5.787, 7.326], [6.083, 5.442, 6.525], [2.579, 4.218, 15.718], [2.651, 8.807, 10.692], [0.398, 6.431, 8.035], [9.341, 2.633, 6.006], [7.399, 4.635, 9.755], [3.39, 2.802, 10.146], [2.081, 8.043, 5.311], [0.166, 2.857, 6.908], [4.703, 9.292, 5.901], [2.933, 4.201, 9.459], [6.062, 10.117, 6.413], [10.09, 9.16, 5.001], [3.157, 3.503, 12.662], [6.029, 2.026, 8.528], [3.301, 5.139, 12.282], [9.2, 10.286, 5.777], [0.649, 9.486, 9.223], [1.398, 3.885, 8.997], [9.609, 0.354, 13.158], [9.614, 5.577, 7.439], [9.649, 0.784, 11.568], [2.645, 2.387, 11.536], [9.813, 2.338, 9.419], [6.267, 6.156, 7.968], [4.844, 5.562, 12.63], [4.55, 5.86, 6.058], [4.234, 9.342, 12.633], [10.116, 6.56, 5.071], [7.469, 5.895, 5.751], [5.995, 3.833, 6.528], [8.076, 2.392, 6.986], [6.007, 0.517, 9.268], [6.68, 7.478, 13.243], [9.087, 5.544, 5.862], [10.008, 2.26, 11.01], [3.85, 4.76, 8.229], [0.197, 8.355, 11.557], [6.181, 6.787, 10.659], [8.347, 7.186, 9.377], [1.138, 8.345, 10.257], [6.465, 2.39, 7.011], [8.99, 3.376, 11.58], [0.854, 6.874, 9.53], [1.281, 4.29, 16.63], [6.257, 5.293, 19.781], [7.946, 1.605, 19.331], [4.479, 1.31, 21.44], [7.971, 2.572, 23.018], [2.87, 2.588, 19.577], [1.181, 6.598, 19.268], [6.175, 3.986, 17.772], [6.217, 3.723, 23.447], [4.668, 2.504, 17.442], [6.351, 9.429, 18.042], [9.717, 5.158, 21.916], [10.294, 4.041, 15.949], [4.478, 6.56, 21.434], [9.724, 1.281, 23.393], [0.967, 1.315, 21.435], [4.473, 7.819, 23.016], [0.66, 8.388, 18.566], [5.981, 7.771, 19.139], [9.726, 8.973, 23.445], [7.974, 9.288, 21.632], [4.476, 9.287, 21.627], [6.241, 10.64, 19.803], [7.864, 5.42, 17.706], [4.472, 2.572, 23.018], [9.723, 2.803, 19.486], [4.444, 6.385, 19.309], [9.758, 9.774, 16.045], [4.132, 2.82, 15.59], [7.879, 10.772, 17.825], [0.968, 2.573, 23.017], [8.551, 9.645, 13.209], [0.968, 4.039, 21.626], [0.97, 7.823, 23.012], [8.011, 2.898, 17.588], [0.988, 10.902, 17.792], [9.508, 4.151, 17.979], [6.227, 1.282, 23.39], [4.47, 4.034, 21.624], [2.72, 6.53, 23.378], [9.724, 10.41, 21.919], [7.966, 6.565, 21.435], [2.719, 5.153, 21.913], [7.968, 4.038, 21.628], [0.962, 6.563, 21.432], [6.175, 2.661, 19.408], [2.705, 5.418, 19.852], [6.19, 8.947, 16.125], [9.688, 9.656, 17.989], [2.667, 10.576, 19.756], [2.721, 8.97, 23.444], [5.899, 4.039, 15.674], [4.442, 1.437, 19.272], [9.721, 5.664, 19.604], [6.221, 6.53, 23.392], [8.279, 8.203, 18.152], [6.221, 8.972, 23.449], [2.518, 9.43, 17.888], [6.226, 10.405, 21.921], [7.979, 1.315, 21.437], [1.137, 1.733, 19.38], [7.765, 6.63, 19.292], [6.219, 5.157, 21.918], [0.962, 5.6, 17.544], [9.718, 3.724, 23.445], [2.721, 1.281, 23.386], [7.972, 7.82, 23.02], [2.72, 3.722, 23.444], [9.157, 1.617, 14.079], [9.666, 10.717, 19.782], [0.973, 9.29, 21.622], [9.717, 6.531, 23.388], [2.724, 10.406, 21.919], [4.486, 10.021, 14.809], [0.593, 1.291, 15.593], [2.889, 1.303, 15.436], [3.025, 7.666, 18.703], [7.178, 2.887, 13.961], [5.401, 1.631, 14.55], [10.144, 7.138, 14.454], [0.61, 10.495, 13.643], [8.331, 8.945, 10.852], [4.445, 6.438, 15.406], [2.565, 9.007, 15.949], [4.438, 10.28, 17.856], [2.338, 6.063, 13.158], [4.653, 10.538, 10.091], [4.734, 5.405, 17.66], [-0.022, 4.973, 13.42], [1.383, 8.211, 13.723], [8.22, 8.151, 14.979]]}, "run_times": ["melt and quench of 2 cells with the learned potential PET-MAD, 64 runs (162 atoms): 4,202 to 8,250 s each on 4 vCPUs (AMD EPYC).", "r²SCAN relaxation, 127 runs (162 atoms): 141 to 1,299 s each on 16 vCPUs (AMD EPYC, Intel Xeon).", "HSE06 single point, 4 runs (162 atoms): 503 to 770 s each on 16 vCPUs (AMD EPYC, Intel Xeon)."]}